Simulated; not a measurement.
{"formula": "LiRh2Si2", "space_group": "P4/mbm", "property": "Seebeck coefficient against doping and temperature", "of": {"carriers": "electrons"}, "method": {"name": "Boltzmann equation at a constant relaxation time, on HSE06's bands with spin–orbit coupling, as our own script fitted them to its levels and r²SCAN's", "program": "The DFT code and BoltzTraP2 26.3.1", "known_error": "In our tests on five undoped semimetals at 300 K, it had the wrong sign in two, and missed the measured coefficients by 8 to 79 μV/K, while it gave another, Fe₂VAl, a false gap of about 1 eV. In later tests with the DFT code on ScAs and WSi₂, whose bands overlap by over 1 eV, it had the right signs, and missed their small coefficients by up to 7 μV/K. Our only test on a doped crystal whose bands overlap by over 0.1 eV in r²SCAN was Cu₃SbSe₄, which is really a semiconductor, and there it missed measured coefficients by up to 370 μV/K."}, "notes": ["Each mass is that of one parabolic band with as many electrons and the same conductivity or Seebeck coefficient. Those are of the electrons alone, and count the undoped crystal's own among them.", "The values without an axis are for grains of all orientations side by side.", "While one sign of carrier conducts, the coefficient depends on how the relaxation time changes with energy, and not on its length. The second set of values has scattering in proportion to the density of states, which in doped crystals missed measurements by more, nearly always falling short, and sometimes had the wrong sign. Among undoped semimetals it had the measured sign in CoSi, NbP, NbAs, TaAs and ScAs, but on r²SCAN's bands not in Fe₂VAl.", "Doping only moves the Fermi level in the static crystal's bands, which is crude at 10²¹ per cm³. Phonon drag and polarons are left out, and whether the crystal can be so doped or so heated isn't calculated."], "caution": "Some of these results are doubtful; see the notes after them.", "values": {"net_doping_per_cm3": [1e+18, 1e+19, 1e+20, 1e+21], "seebeck_coefficient_microvolt_per_K": {"300 K": [1, 1, 1, 0], "600 K": [2, 2, 2, 0], "900 K": [3, 3, 2, 0]}, "seebeck_coefficient_with_scattering_by_density_of_states_microvolt_per_K": {"300 K": [-14, -14, -14, -6], "600 K": [-11, -11, -11, -8], "900 K": [-6, -6, -6, -6]}, "seebeck_coefficient_by_axis_microvolt_per_K": {"a": {"300 K": [1, 1, 1, 0], "600 K": [2, 2, 2, -1], "900 K": [2, 2, 2, -2]}, "c": {"300 K": [1, 1, 1, 0], "600 K": [2, 2, 2, 1], "900 K": [3, 3, 3, 2]}}, "conductivity_over_relaxation_time_1e18_per_ohm_m_s": {"300 K": [420, 420, 420, 410], "600 K": [420, 420, 420, 420], "900 K": [420, 420, 420, 420]}, "conductivity_over_relaxation_time_by_axis_1e18_per_ohm_m_s": {"a": {"300 K": [380, 380, 380, 370], "600 K": [380, 380, 380, 380], "900 K": [390, 390, 390, 390]}, "c": {"300 K": [500, 500, 500, 490], "600 K": [500, 500, 500, 500], "900 K": [500, 500, 500, 500]}}, "undoped_seebeck_coefficient_microvolt_per_K": {"300 K": 1, "600 K": 2, "900 K": 3}, "undoped_seebeck_coefficient_with_scattering_by_density_of_states_microvolt_per_K": {"300 K": -14, "600 K": -11, "900 K": -6}, "undoped_seebeck_coefficient_by_axis_microvolt_per_K": {"a": {"300 K": 1, "600 K": 2, "900 K": 2}, "c": {"300 K": 1, "600 K": 2, "900 K": 3}}, "undoped_conductivity_over_relaxation_time_1e18_per_ohm_m_s": {"300 K": 420, "600 K": 420, "900 K": 420}, "undoped_conductivity_over_relaxation_time_by_axis_1e18_per_ohm_m_s": {"a": {"300 K": 380, "600 K": 380, "900 K": 390}, "c": {"300 K": 500, "600 K": 500, "900 K": 500}}, "undoped_carriers_of_each_sign_per_cm3": {"300 K": 7.5e+21, "600 K": 7.6e+21, "900 K": 7.7e+21}, "fermi_level_above_the_conduction_band_bottom_eV": {"300 K": [2.17, 2.17, 2.18, 2.23], "600 K": [2.18, 2.18, 2.18, 2.24], "900 K": [2.18, 2.18, 2.19, 2.24]}, "conductivity_mass_in_electron_masses": {"300 K": [0.92, 0.92, 0.92, 0.92], "600 K": [0.92, 0.92, 0.92, 0.93], "900 K": [0.92, 0.92, 0.92, 0.93]}, "seebeck_mass_in_electron_masses": {"300 K": [0.68, 0.68, 0.69, 0.69], "600 K": [0.66, 0.66, 0.66, 0.67], "900 K": [0.65, 0.65, 0.65, 0.66]}, "highest_power_factor_over_relaxation_time_1e10_W_per_m_K2_s": {"600 K": 0.00083, "900 K": 0.0028}, "doping_at_that_power_factor_per_cm3": {"600 K": 1e+21, "900 K": 1e+21}, "seebeck_coefficient_at_that_power_factor_microvolt_per_K": {"600 K": 0, "900 K": 0}, "overlap_of_these_bands_eV": 3.54}, "structure": {"cell": {"a": 6.988, "c": 2.737}, "sites": [["Li", "2a", 0, 0, 0], ["Rh", "4h", 0.1496, 0.6496, 0.5], ["Si", "4g", 0.3547, 0.8547, 0]], "relaxed_in": "r²SCAN", "starting_structure": "a calculated one from the Materials Project"}, "ground_state": {"method": "r²SCAN", "program": "dft", "energy_above_hull_meV_per_atom": 2, "magnetic_order": "none"}, "notes_on_the_results": {"notes": ["The bands are r²SCAN's, corrected by a fit to HSE06's own levels at 87 k-points. Near the edges the fit misses a point that is left out of it by about 16 meV, on average.", "The bands have an overlap of 3.54 eV, against an overlap of 2.96 eV in r²SCAN with spin–orbit coupling. A narrow gap or an overlap can change much with the method, and these results with it. HSE06 was made self-consistent on a thin k-mesh, which can widen a narrow gap by about 0.05 eV.", "Within 0.3 eV of their bottom, the conduction bands have minima at X (2 valleys). Valleys with a barrier of under 15 meV between them count as one.", "BoltzTraP2 interpolated the bands from 739 k-points that symmetry leaves distinct, and misses further points in and around the overlap by about 10 meV.", "If the real crystal has a gap, even HSE06 may leave it too narrow or closed, since the structure was relaxed without one, which can move the bonds that set it.", "The undoped crystal's own electrons and holes change the coefficient by 10 μV/K or more up to 10²¹ per cm³ at 300 K, up to 10²¹ at 600 K and up to 10²¹ at 900 K, and the second set's often at heavier doping and lower temperature too. Those values, of which some even have their sign reversed, hang on the overlap, and on giving electrons and holes the same relaxation time.", "The undoped values hang on the overlap, and the coefficient above all on the assumption that electrons and holes have the same relaxation time. At 300, 600 and 900 K the two sets disagree even in its sign, so the bands alone don't settle it.", "The highest power factor is sought among the dopings of 10¹⁷ to 10²¹ per cm³ that give the coefficient the carriers' own sign, and leave the Fermi level within 0.5 eV of the overlap. At 600 and 900 K it is still rising at one of those limits. At 300 K there is no such doping. At 600 and 900 K its coefficient is under 100 μV/K in size, so the carriers' own conduction of heat would leave a poor thermoelectric."]}, "run_times": {"this_property": ["r²SCAN+SOC single point with band energies, 10 runs (10 atoms, 400 k-points): from 8 s (bands at 11 k-points) to 35 s (bands at 123 k-points) on 16 vCPUs (Intel Xeon), summing to 3.7 min.", "Gaussian-process model of a hybrid's correction to the bands, 5 runs: 2 s each on 4 vCPUs (AMD EPYC), summing to 10 s.", "HSE06+SOC single point with band energies, 4 runs (10 atoms, 32 k-points, light settings): from 71 s to 97 s (both of those: bands at 18 k-points) on 16 vCPUs (Intel Xeon), summing to 5.4 min.", "BoltzTraP2, band interpolation and Boltzmann transport (10 atoms, 19 bands, 739 irreducible k-points): 24 s on 4 vCPUs (AMD EPYC).", "BoltzTraP2, band interpolation and search for valleys (10 atoms, 19 bands, 739 irreducible k-points): 17 s on 4 vCPUs (AMD EPYC).", "Together these used 2.5 vCPU-hours."]}}